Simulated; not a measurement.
{"formula": "CaCoC2", "space_group": "Amm2", "property": "orbital make-up of the electronic states", "method": {"name": "r²SCAN, with Löwdin's projections of the states", "program": "our DFT code", "known_error": "In our tests on 61 crystals, our DFT code and VASP agreed within 0.05 eV on a centre and 1 point on a share nine times in ten, but another choice of orbitals often changes a share by 10 to 60% of itself, and typically moves a centre by 0.1 eV, or by 0.3 for an early metal's d and 0.7 for a metal's p."}, "notes": ["Our DFT code projects the states on free atoms' orbitals, made orthogonal by Löwdin's method, and our own script averages over energy, so counts and shares are approximate.", "A shell's centre is the mean energy of the middle 80% of its filled states, over all its element's atoms, and its marks are the means around their 10% and 90% points. Its count includes its share of the bonds, so a formally empty shell has one too.", "Energies are from the Fermi level, and states are counted down to −12 eV, or −17 for C 2p. A shell may have gaps between its marks, so its centre is a mean and needn't be a level. Weight in a distant band can pull a mark far out, and the centre too.", "Densities of states are of both spins, and are converged to about 5%, except beside narrow peaks and in dips. Those at the Fermi level are averaged over about 0.1 eV, so beside a steep edge they take in its tail.", "The rest of the states lies in shells that aren't named, such as most elements' outer s, or in no orbital, as between the atoms. Most metals' empty p shells aren't projected on, so their neighbours' counts and shares take in part of that weight.", "The empty d shell of Ca is projected on for the shares, and not for the counts.", "The d shell of Ca is wide enough to take in part of the neighbours' states, so its weight at the Fermi level can be too high.", "The remaining notes are on the crystal's structure and ground state.", "r²SCAN puts the magnetic metals Cr, Fe and Co too low in energy beside many of their compounds, so one that has been made can seem unstable, most of all where that element is among its competing phases.", "r²SCAN can give a metal moments that are too large, or that the real one lacks, and can choose the wrong order."], "caution": "The crystal's structure or ground state is in some doubt; see the notes after the results.", "structure": {"cell": {"a": 3.802, "b": 4.512, "c": 5.86}, "sites": [["Ca", "2a", 0, 0, 0], ["Co", "2b", 0.5, 0, 0.3843], ["C", "4e", 0.5, 0.1496, 0.7015]], "relaxed_in": "r²SCAN", "starting_structure": "a calculated one from the Open Quantum Materials Database"}, "values": {"filled_shells": {"Co 3d": {"electrons_per_atom": 7.8, "centre_eV": -2.06, "lower_mark_eV": -5.1, "upper_mark_eV": -0.6}, "C 2p": {"electrons_per_atom": 3.5, "centre_eV": -4.8, "lower_mark_eV": -9.7, "upper_mark_eV": -1.4}}, "states_at_the_fermi_level_per_eV_per_atom": 0.12, "mean_states_per_eV_per_atom_in_ranges_from_the_fermi_level": {"−1.5 to 0 eV": 0.63, "−0.3 to 0 eV": 0.14, "0 to 0.3 eV": 0.17, "0 to 1.5 eV": 0.31}, "shares_at_the_fermi_level_percent": {"Co 3d": 60, "C 2p": 20, "Ca 3d": 10, "the rest": 9}, "states_at_the_fermi_level_per_eV_per_atom_of_its_element": {"Ca 3d": 0.049, "Co 3d": 0.3, "C 2p": 0.05}}, "ground_state": {"method": "r²SCAN", "program": "our DFT code", "energy_above_hull_meV_per_atom": 57, "magnetic_order": "antiferromagnetic"}, "notes_on_the_results": {"notes": ["Within 1.5 eV of the Fermi level the density of states, per eV and atom and averaged over about 0.1 eV, is highest (0.93) at −0.85 eV. It stays above half of that from −2.83 to −0.33 eV, which reaches beyond those 1.5 eV. Within 1.5 eV of the Fermi level it is lowest (0.10) at −0.05 eV.", "The remaining notes are on the crystal's structure and ground state.", "In its magnetic order, a distortion shifts atoms by up to 0.02 Å, which is averaged out in the structure that is given."]}, "run_times": {"this_property": ["Our DFT code, r²SCAN single point with density of states, 2 runs (16 atoms, 300 k-points, 1,620-point k-mesh for the density of states, spin-polarised): 70 to 95 s each on 16 vCPUs (AMD EPYC).", "Of these, the runs added for the analysis of the shells (methods run: r²SCAN) used 25 vCPU-minutes.", "Of these, the runs added for the analysis of the Fermi level (methods run: r²SCAN) used 19 vCPU-minutes.", "A calculation may also rest on runs that weren't added for it."]}}